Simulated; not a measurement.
{"formula": "RhTeI", "space_group": "C2/m", "property": "band gap", "method": {"name": "HSE06, without phonons or spin–orbit coupling, but for the values that name the coupling", "program": "dft", "known_error": "In our tests on 13 compounds of Ru, Rh or Os without moments, to which it gave under 2.3 eV, HSE06's gap was always wider than the measured one, by 0.35 eV on average."}, "notes": ["HSE06's band edges were sought on its k-mesh, at points where the ground state's bands lie at or near their edges, and where its own levels pointed to a narrower gap. So a place that symmetry doesn't fix is usually taken from those bands, and is only rough.", "The change that spin–orbit coupling makes to the gap is from HSE06 made self-consistent with it.", "Coordinates of k are in the reciprocal axes of the conventional cell."], "caution": "The crystal's structure or ground state is in some doubt; see the notes after the results.", "values": {"band_gap_eV": 1.02, "gap_type": "indirect", "valence_top_at": "Γ", "conduction_bottom_at": "near k = (0.45, 0.26, 0.28)", "least_direct_gap_eV": 1.32, "least_direct_gap_at": "zone-boundary point k = (1, 0, −0.5)", "band_gap_with_spin_orbit_eV": 0.8, "least_direct_gap_with_spin_orbit_eV": 1.22}, "structure": {"cell": {"a": 14.198, "b": 3.867, "c": 6.964, "beta": 118.83}, "sites": [["Rh", "4i", 0.2505, 0, 0.2439], ["Te", "4i", 0.3549, 0, 0.0244], ["I", "4i", 0.1252, 0, 0.4522]], "relaxed_in": "r²SCAN+rVV10", "starting_structure": "a calculated one, made by putting other elements into a structure from the Materials Project or the Crystallography Open Database and relaxing it with the learned potential PET-OMat"}, "ground_state": {"method": "r²SCAN+rVV10", "program": "dft", "energy_above_hull_meV_per_atom": 8, "band_gap_eV": 0.65, "band_gap_with_spin_orbit_eV": 0.48, "magnetic_order": "none"}, "notes_on_the_results": {"notes": ["The remaining notes are on the crystal's structure and ground state.", "The crystal lies 8 meV per atom above another structure of this formula, one from our own calculations in space group F-43m."]}, "run_times": {"this_property": ["HSE06 single point with band energies, 2 runs (6 atoms): 9 s (36 k-points, bands at 2 k-points) and 22 s (108 k-points, bands at 8 k-points) on 16 vCPUs (AMD EPYC).", "HSE06 single point (6 atoms, 108 k-points): 18 s on 16 vCPUs (AMD EPYC).", "HSE06+SOC single point with band energies (6 atoms, 36 k-points, bands at 2 k-points): 77 s on 16 vCPUs (AMD EPYC).", "Together these used 34 vCPU-minutes."]}}